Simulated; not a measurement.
{"formula": "AcUPu2O8", "space_group": "Pmmm", "property": "relaxed structure and formation energy", "method": {"name": "r²SCAN", "program": "dft", "known_error": "On compounds of Pa to Cm in our tests, with or without rVV10, it missed over 50 measured formation enthalpies by 0.07 to 0.08 eV per atom and 147 volumes by 2.2% on average."}, "notes": ["A learned potential took the relaxation's first steps, and DFT finished it. No distortion of lower symmetry was looked for, except any that an order of spins or orbitals brings, so the crystal may be unstable against one.", "The values with spin–orbit coupling rest on a further run, with no atom moved and the spins started along c. All the others leave it out. With Pa to Cm we haven't tested the coupling's effect on the formation energy against measurement, and it can differ much between functionals and between programs.", "The hull is built from a list of measured and predicted phases of these elements, in the same method. Most of those were relaxed by a learned potential and then loosely by DFT, which in a few left the potential's cell as it was.", "In our tests the cohesive energies of Th to Cm missed by up to 1 eV per atom.", "The density takes Pu's mass number as 244.", "The states at the Fermi level are averaged over about 0.1 eV.", "A label such as O1 counts that element's sites, in the structure's order.", "Our list of phases has no other structure of this formula, so none was compared.", "A partly filled 5f shell has several states in r²SCAN, and a calculation can end in one that is up to 0.1 eV per atom above the lowest, with another gap and another ranking of the magnetic orders.", "The moments on uranium and plutonium are the spins alone, without the orbital moment, which opposes the spin and is usually as large or larger. The real moments on uranium and plutonium, and their order, may be quite different, or they may vanish.", "r²SCAN can give a metal moments that are too large, or that the real one lacks, and can choose the wrong order."], "caution": "Some of these results are doubtful; see the notes after them.", "structure": {"cell": {"a": 4.009, "b": 5.487, "c": 7.613}, "sites": [["Ac", "1a", 0, 0, 0], ["U", "1c", 0, 0, 0.5], ["Pu", "2t", 0.5, 0.5, 0.2551], ["O", "2o", 0.5, 0.274, 0], ["O", "2p", 0.5, 0.238, 0.5], ["O", "4u", 0, 0.2524, 0.28]], "relaxed_in": "r²SCAN", "before_relaxation": {"source": "a calculated one from the Alexandria database", "space_group": "Pmmm", "cell": {"a": 4.002, "b": 5.505, "c": 7.62}, "sites": [["Ac", "1a", 0, 0, 0], ["U", "1c", 0, 0, 0.5], ["Pu", "2t", 0.5, 0.5, 0.2548], ["O", "2o", 0.5, 0.2729, 0], ["O", "2p", 0.5, 0.2374, 0.5], ["O", "4u", 0, 0.251, 0.2804]]}}, "values": {"formation_energy_eV_per_atom": -3.599, "energy_above_hull_meV_per_atom": 59, "cohesive_energy_eV_per_atom": 6.78, "band_gap_eV": 0.0, "states_at_fermi_level_per_eV_per_atom": 0.4, "unenhanced_sommerfeld_coefficient_mJ_per_K2_per_mol_of_atoms": 0.93, "density_g_per_cm3": 10.72, "volume_Å3_per_atom": 13.95, "magnetic_order": "ferromagnetic", "kind_of_order_is_decided_in_this_method": false, "net_moment_μB_per_formula_unit": 9.0, "formation_energy_with_spin_orbit_eV_per_atom": -3.627, "band_gap_with_spin_orbit_eV": 0.0, "states_at_fermi_level_with_spin_orbit_per_eV_per_atom": 0.4, "dimensions_of_bonding": 3, "is_polar": false, "nearest_neighbours_Å": {"U–O": 2.17, "Pu–O": 2.3, "Ac–O": 2.51}, "neighbours": {"Ac": "8 O (4 at 2.51 and 4 at 2.54 Å) [AcO₈ cube]", "U": "8 O (4 at 2.17 and 4 at 2.39 Å) [UO₈ cube]", "Pu": "8 O (2 at 2.30, 2 at 2.35 and 4 at 2.43 Å) [PuO₈ cube]", "O1": "2 Pu at 2.30 Å and 2 Ac at 2.51 Å", "O2": "2 Pu at 2.35 Å and 2 U at 2.39 Å", "O3": "1 U at 2.17 Å, 2 Pu at 2.43 Å and 1 Ac at 2.54 Å"}, "shortest_distances_of_other_pairs_Å": {"Pu–Pu": 3.73, "Ac–U": 3.81, "U–Pu": 3.88, "Ac–Pu": 3.91}, "lowest_mixture_of_other_formulas": [{"formula": "PuO2", "space_group": "Fm-3m", "share_of_atoms": 0.5, "formation_energy_eV_per_atom": -3.581, "structure_is_from": "the Materials Project"}, {"formula": "AcUO4", "space_group": "P2_1/c", "share_of_atoms": 0.5, "formation_energy_eV_per_atom": -3.735, "structure_is_by_analogy": true}], "energy_above_that_mixture_meV_per_atom": 59}, "notes_on_the_results": {"notes": ["Through its 8 O, Ac shares edges with 2 Ac, 2 U and 8 Pu. Through its 8 O, U shares edges with 2 Ac, 2 U and 8 Pu. Through its 8 O, Pu shares edges with 4 Ac, 4 U and 4 Pu.", "The formation energy is relative to fcc Ac, α-U, distorted δ-Pu (not its usual form, antiferromagnetic in r²SCAN, unlike the real metal) and O₂ molecules.", "Actinium, uranium and plutonium have no stable isotopes, so this crystal is radioactive.", "The magnetic order is undecided, since an order that lay near or below parallel spins in rougher runs has no final run on this structure.", "A distortion to a lower symmetry strains the crystal by up to 0.4% and shifts atoms by up to 0.02 Å, which is averaged out in the structure that is given. Before that averaging, Pu has 8 O at 2.30 to 2.45 Å.", "Its Fermi level lies about 0.7 eV above a gap of about 0.3 eV, with 1 electron between them for every 12 atoms. r²SCAN puts the filled 5f levels of uranium and plutonium too high and the empty ones too low, which can close a gap, and then makes its magnetic order unreliable. Such salts are usually insulators, so the real crystal may well have a gap."]}, "run_times": {"relaxation_and_ground_state": ["The learned potential PET-OMat, first guess at the structure, which DFT may not use (12 atoms): 10 s on 4 vCPUs (AMD EPYC).", "r²SCAN single point, 9 runs (12 atoms, spin-polarised): from 52 s (108 k-points, light settings) to 1.9 min (126 k-points, light settings) on 4 vCPUs (Intel Xeon), summing to 12 min.", "r²SCAN single point, 24 runs (spin-polarised): from 13 s to 5.0 min (both of those: 24 atoms, 60 k-points, light settings) on 16 vCPUs, summing to 24 min.", "r²SCAN relaxation, 10 runs (spin-polarised): from 1.8 min (12 atoms, 240 k-points, 8 steps) to 20 min (24 atoms, 288 k-points, 5 steps) on 16 vCPUs, summing to 74 min.", "r²SCAN single point with band energies, 2 runs (12 atoms, 540 k-points, spin-polarised): 48 s (bands at 19 k-points) and 58 s (bands at 344 k-points) on 16 vCPUs (AMD EPYC).", "r²SCAN single point with density of states (12 atoms, 108 k-points, 864-point k-mesh for the density of states, spin-polarised): 1.7 min on 16 vCPUs (Intel Xeon).", "r²SCAN+SOC single point with density of states (12 atoms, 108 k-points, 864-point k-mesh for the density of states): 2.5 min on 16 vCPUs (AMD EPYC).", "Together these used 29 vCPU-hours."]}}